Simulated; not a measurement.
{"formula": "C10H12MnN2O6", "space_group": "C2/c", "property": "Bader charges", "method": {"name": "r²SCAN+rVV10, with Bader's analysis of the density", "program": "our DFT code", "known_error": "In our tests on over 100 crystals, our DFT code's and VASP's mean charges of an element differed by 0.01 e in the median, and by about 0.3 e at most, in perchlorates, where our DFT code's match a calculation with all the electrons."}, "notes": ["Sites are numbered by element in the order of the structure's list, and are given only where an element's atoms differ by 0.05 e or more.", "A Bader charge is not an oxidation state: in a salt it's usually smaller, and in an alloy it also counts how the atoms share the space.", "Our own script averages the atoms' charges, and gives any maximum of the density on a bond between two like atoms of a non-metal or metalloid to those atoms.", "The remaining notes are on the crystal's structure and ground state.", "Without a U, the gap in r²SCAN+rVV10 of a compound with moments on an open d shell can be several times too narrow.", "r²SCAN+rVV10 can choose the wrong magnetic order, or give one to a crystal that really has none."], "values": {"mean_charges_e": {"N": -1.31, "H": 0.13, "Mn": 1.63, "C": 0.72, "O": -1.3}, "charges_of_unlike_sites_e": {"H1": 0.02, "H2": 0.08, "H3": 0.5, "H4": 0.05, "H5": 0.05, "H6": 0.09, "C1": 1.73, "C2": 1.5, "C3": -0.02, "C4": 0.03, "C5": 0.35}, "mean_basin_volumes_Å3": {"N": 12.7, "H": 5.2, "Mn": 9.9, "C": 6.7, "O": 15.3}}, "structure": {"cell": {"a": 12.661, "b": 9.794, "c": 8.248, "beta": 91.51}, "sites": [["N", "8f", 0.1247, 0.1904, 0.385], ["H", "8f", 0.0753, 0.387, 0.1339], ["H", "8f", 0.0891, 0.51, 0.386], ["H", "8f", 0.112, 0.0964, 0.4342], ["H", "8f", 0.213, 0.4131, 0.133], ["H", "8f", 0.2216, 0.4592, 0.4174], ["H", "8f", 0.2509, 0.1912, 0.2244], ["Mn", "4e", 0, 0.8488, 0.25], ["C", "8f", 0.116, 0.1243, 0.0938], ["C", "8f", 0.1139, 0.3034, 0.4739], ["C", "8f", 0.1439, 0.4251, 0.373], ["C", "8f", 0.1493, 0.3688, 0.201], ["C", "8f", 0.166, 0.215, 0.2243], ["O", "8f", 0.0856, 0.3071, 0.6175], ["O", "8f", 0.0906, 0.0043, 0.1334], ["O", "8f", 0.1108, 0.1712, 0.9523]], "relaxed_in": "r²SCAN+rVV10", "starting_structure": "a measured one from the Crystallography Open Database"}, "ground_state": {"method": "r²SCAN+rVV10", "program": "our DFT code", "energy_above_hull_meV_per_atom": 132, "magnetic_order": "antiferromagnetic"}, "notes_on_the_results": {"notes": ["The remaining notes are on the crystal's structure and ground state.", "Its volume ends 6% smaller than in the measured structure from which it began. The calculation leaves out thermal and zero-point expansion."]}, "run_times": {"this_property": ["Our DFT code, r²SCAN+rVV10 single point with Bader charges (62 atoms, 90 k-points, spin-polarised): 2.1 min on 16 vCPUs (AMD EPYC)."]}}